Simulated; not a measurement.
{"formula": "KSb5S8", "space_group": "Pc", "property": "relaxed structure and ground state", "method": {"name": "rev-vdW-DF2", "program": "VASP 6.6.1", "in_general": "The crystal is relaxed with density functional theory in VASP, a plane-wave PAW code, using rev-vdW-DF2, a nonlocal van der Waals functional, with spin. DFT starts from a learned potential's guess (PET-MAD or PET-OMat) where that lies near the starting structure, and from the starting structure too where the guess goes far. A few collinear magnetic orders are tried wherever a moment survives, and the relaxation keeps the starting symmetry unless such an order lowers it. All this is at 0 K, for perfectly ordered crystals, without zero-point energy, spin–orbit coupling or a Hubbard U. VASP gives the energies, forces and stresses, and our own optimiser moves the atoms and the cell, with the stress corrected for the finite cutoff."}, "structure": {"cell": {"a": 8.257, "b": 19.442, "c": 12.026, "beta": 131.65}, "sites": [["K", "2a", 0, 0.0504, 0], ["K", "2a", 0.0725, 0.4428, 0.2643], ["Sb", "2a", 0.0649, 0.1326, 0.7344], ["Sb", "2a", 0.2586, 0.2623, 0.2501], ["Sb", "2a", 0.2771, 0.2275, 0.553], ["Sb", "2a", 0.4438, 0.368, 0.0533], ["Sb", "2a", 0.4964, 0.0468, 0.4701], ["Sb", "2a", 0.4986, 0.4567, 0.7157], ["Sb", "2a", 0.6747, 0.1503, 0.2909], ["Sb", "2a", 0.68, 0.2119, -0.0001], ["Sb", "2a", 0.8695, 0.2866, 0.8061], ["Sb", "2a", 0.9109, 0.3523, 0.5283], ["S", "2a", 0.0429, 0.1575, 0.2169], ["S", "2a", 0.0563, 0.4008, 0.8468], ["S", "2a", 0.0808, 0.1099, 0.5381], ["S", "2a", 0.0904, 0.4621, 0.5437], ["S", "2a", 0.2547, 0.2778, 0.7325], ["S", "2a", 0.2892, 0.2236, 0.0712], ["S", "2a", 0.4321, 0.0837, 0.9597], ["S", "2a", 0.4707, 0.4014, 0.2637], ["S", "2a", 0.5061, 0.3433, 0.5934], ["S", "2a", 0.5148, 0.0343, 0.275], ["S", "2a", 0.5504, 0.4913, 0.0507], ["S", "2a", 0.6365, 0.1964, 0.4672], ["S", "2a", 0.6558, 0.1652, 0.8001], ["S", "2a", 0.8577, 0.3235, 0.0028], ["S", "2a", 0.8837, 0.0182, 0.6905], ["S", "2a", 0.9065, 0.2935, 0.3413]], "relaxed_in": "rev-vdW-DF2", "starting_structure": "a calculated one from the Materials Project", "before_relaxation": {"space_group": "Pc", "cell": {"a": 8.375, "b": 19.658, "c": 12.339, "beta": 131.91}, "sites": [["K", "2a", 0, 0.0506, 0], ["K", "2a", 0.0701, 0.4425, 0.2672], ["Sb", "2a", 0.0694, 0.1277, 0.739], ["Sb", "2a", 0.2727, 0.2591, 0.261], ["Sb", "2a", 0.2852, 0.2284, 0.5671], ["Sb", "2a", 0.4382, 0.3729, 0.059], ["Sb", "2a", 0.4984, 0.0451, 0.4709], ["Sb", "2a", 0.4991, 0.4591, 0.72], ["Sb", "2a", 0.6744, 0.1516, 0.2994], ["Sb", "2a", 0.695, 0.2163, 0.0095], ["Sb", "2a", 0.8708, 0.2893, 0.8156], ["Sb", "2a", 0.9265, 0.3507, 0.5367], ["S", "2a", 0.0456, 0.1606, 0.2173], ["S", "2a", 0.0553, 0.4003, 0.8542], ["S", "2a", 0.0817, 0.1117, 0.5479], ["S", "2a", 0.1004, 0.459, 0.5546], ["S", "2a", 0.2536, 0.2793, 0.734], ["S", "2a", 0.3062, 0.2233, 0.0896], ["S", "2a", 0.4256, 0.0807, 0.9591], ["S", "2a", 0.4696, 0.4059, 0.2628], ["S", "2a", 0.5157, 0.341, 0.6089], ["S", "2a", 0.5184, 0.037, 0.2827], ["S", "2a", 0.5389, 0.4934, 0.0532], ["S", "2a", 0.6364, 0.1969, 0.4676], ["S", "2a", 0.6543, 0.1684, 0.8114], ["S", "2a", 0.8676, 0.3228, 0.0107], ["S", "2a", 0.8795, 0.0176, 0.6876], ["S", "2a", 0.9205, 0.2935, 0.3573]]}}, "values": {"volume_Å3_per_atom": 25.76, "density_g_per_cm3": 4.16, "formation_energy_eV_per_atom": -0.452, "band_gap_eV": 1.41, "least_direct_gap_eV": 1.43, "magnetic_order": "none"}, "notes_on_the_results": {"notes": ["Relaxed KSb₅S₈: space group Pc, 56 atoms in the primitive cell, 25.76 Å³ per atom, 4.16 g/cm³", "Neighbours: K1 has 9 S (7 at 3.12 to 3.42 and 2 at 3.88 to 3.96 Å) and 1 Sb at 3.91 Å [1 more S at 4.43 Å]. K2 has 9 S at 3.23 to 3.66 Å. Sb1 and Sb10 have 5 S (3 at 2.49 to 2.63 and 2 at 2.98 to 3.30 Å) [1 more S at 3.56 to 3.60 Å]. Sb2 has 5 S at 2.45 to 3.17 Å [1 more S at 3.53 Å]. Sb3 has 5 S at 2.49 to 2.78 Å [SbS₅ square pyramid]. Sb4 has 5 S (3 at 2.47 to 2.56 and 2 at 3.15 to 3.33 Å) [SbS₃ trigonal pyramid; 1 more S at 3.52 Å]. Sb5 has 4 S (3 at 2.46 to 2.58 and 1 at 3.14 Å) [SbS₃ trigonal pyramid; 1 more S at 3.57 Å]. Sb6 has 4 S at 2.50 to 2.86 Å [SbS₄, all to one side, with angles of 80 to 160°]. Sb7 has 6 S (4 at 2.51 to 2.82 and 2 at 3.20 to 3.31 Å) [1 more S at 3.70 Å]. Sb8 has 5 S (3 at 2.45 to 2.61 and 2 at 3.05 Å) [1 more S at 3.56 Å]. Sb9 has 5 S (3 at 2.53 to 2.56 and 2 at 2.92 to 3.00 Å). S1 has 2 Sb at 2.55 and 2.56 Å (93° apart) and 1 K at 3.17 Å. S2 has 3 Sb (1 at 2.50, 1 at 2.56 and 1 at 3.30 Å, the nearest two 100° apart) and 1 K at 3.23 Å. S3 and S14 have 3 Sb at 2.49 to 2.85 Å and 1 K at 3.16 to 3.32 Å. S4, S10, S11 and S15 have 2 Sb at 2.46 to 2.56 Å (97 to 115° apart) and 2 K at 3.23 to 3.42 Å. S5 and S12 have 4 Sb (2 at 2.49 to 2.71 and 2 at 3.04 to 3.24 Å, the nearest two 94° apart). S6 has 4 Sb (1 at 2.45 and 3 at 2.82 to 3.15 Å) and 1 K at 3.88 Å. S7 has 4 Sb (2 at 2.55 to 2.58 and 2 at 3.05 to 3.31 Å, the nearest two 119° apart) and 1 K at 3.96 Å. S8 has 4 Sb (1 at 2.47 and 3 at 2.86 to 3.17 Å) and 1 K at 3.39 Å. S9 has 3 Sb (1 at 2.56, 1 at 2.67 and 1 at 2.77 Å) and 1 K at 3.66 Å. S13 has 3 Sb (1 at 2.45, 1 at 2.78 and 1 at 2.92 Å) and 1 K at 3.12 Å. S16 has 5 Sb (2 at 2.50 to 2.67 and 3 at 3.20 to 3.56 Å, the nearest two 92° apart) and 1 K at 3.58 Å. The shortest Sb–Sb distance is 3.61 Å and K–Sb 3.88 Å.", "DFT ends in this structure both from the starting structure and from a learned potential's guess.", "Formation energy: −0.452 eV per atom, from bcc K (space group Im-3m), rhombohedral Sb (space group R-3m) and orthorhombic S₈ (space group Fddd).", "Magnetism: no moments survive from a start with parallel spins.", "Band gap (rev-vdW-DF2): 1.41 eV, indirect, from a point near k = (0.22, 0.04, 0.22) to a point near k = (0.43, 0, −0.46). The least direct gap is 1.43 eV, at a point near k = (0.22, 0.04, 0.14). Here k is in the reciprocal axes of the conventional cell."]}, "run_times": {"this_calculation": ["The learned potential PET-MAD, first guess at the structure, which DFT may not use (56 atoms): 15 s on 4 vCPUs (Intel Xeon).", "VASP, rev-vdW-DF2 single point, 3 runs (56 atoms): from 8.6 min (4 k-points, spin-polarised, light settings) to 18 min (16 k-points) on 32 vCPUs (AMD EPYC), summing to 36 min.", "The learned potential PET-OMat, finite-difference Hessian to precondition DFT's relaxation, 2 runs (56 atoms): 34 to 35 s each on 4 vCPUs (AMD EPYC).", "VASP, rev-vdW-DF2 relaxation, 2 runs (56 atoms, 4 k-points): 26 min (5 steps) and 42 min (7 steps) on 32 vCPUs (AMD EPYC).", "VASP, rev-vdW-DF2 single point with band energies (56 atoms, 8 k-points, bands at 136 k-points): 3.9 h on 32 vCPUs (AMD EPYC).", "Together these used 180 vCPU-hours."]}}